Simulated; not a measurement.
{"material": "amorphous Ta₆₇Bi₂₁Al₆W₆ oxide", "nominal_atomic_percent": {"Al": 1.84, "Bi": 6.44, "O": 69.33, "Ta": 20.55, "W": 1.84}, "how_its_cells_were_made": "The learned potential PET-MAD-S 1.6 cooled 6 melts of about 98 atoms (starting temperature 3900 to 4300 K) at 87 to 94 K/ps, with its pressure corrected to DFT's, to 45% of their starting temperature, and then to 300 K in a few ps. VASP, in r²SCAN+rVV10 without spin, then relaxed each glass's atoms and volume at 0 K. Springs kept the hot anions from pairing. So fast a quench leaves more disorder than a real glass has, and the composition may really crystallise or unmix.", "cell": "Number 1 of 6. One cell's values scatter about the glass's.", "atoms_in_the_cell": {"Al": 2, "Bi": 6, "O": 68, "Ta": 20, "W": 2}, "structure": {"method": "A learned potential's quench, last relaxed in r²SCAN+rVV10 by our DFT code.", "cubic_cell_side_angstrom": 11.285, "positions_angstrom": {"Al": [[1.75, 8.91, 1.86], [7.8, 5.9, 6.91]], "Bi": [[10.14, 1.99, 10.58], [4.57, 9.85, 8.52], [8.18, 6.83, 10.5], [3.71, 8.37, 4.77], [1.71, 6.99, 7.54], [1.72, 5.52, 2.78]], "O": [[10.37, 1.31, 1.28], [4.11, 11.03, 5.04], [7.55, 0.66, 9.03], [6.08, 9.1, 7.08], [4.56, 5.12, 7.66], [10.91, 3.57, 9.03], [0.9, 5.1, 6.97], [5.74, 7.55, 0.25], [5.4, 0.76, 7.56], [5.4, 2.84, 1.59], [6.25, 9.43, 2.18], [7.97, 9.29, 0.06], [9.42, 6.29, 0.95], [9.95, 0.92, 4.3], [2.99, 10.01, 2.71], [6.51, 5.25, 1.92], [4.17, 9.38, 11.08], [2.68, 9.2, 6.83], [10.55, 6.85, 3.43], [2.79, 0.98, 6.94], [9.44, 9.21, 4.66], [7.65, 7.44, 3.24], [1.64, 10.33, 0.55], [7.03, 6.01, 8.5], [3.63, 1.79, 3.86], [8.69, 9.28, 8.28], [6.34, 9.64, 9.7], [9.92, 11.2, 10.14], [6.5, 5.4, 5.78], [5.01, 6.63, 4.2], [1.12, 1.02, 2.94], [5.04, 3.09, 10.02], [5.87, 11.26, 0.45], [7.11, 2.07, 0.0], [1.38, 10.7, 5.14], [5.55, 4.12, 3.98], [3.32, 1.26, 0.83], [7.29, 4.72, 10.62], [3.77, 7.87, 9.05], [0.41, 8.01, 0.97], [1.86, 6.57, 10.35], [9.08, 2.28, 7.17], [1.78, 7.99, 3.7], [3.15, 4.57, 4.25], [11.27, 4.3, 3.41], [8.9, 3.66, 1.58], [0.26, 5.07, 1.05], [3.23, 6.61, 6.02], [11.1, 11.06, 7.23], [2.97, 4.12, 1.71], [4.18, 3.21, 6.12], [1.93, 10.67, 9.11], [6.43, 1.77, 5.58], [8.95, 10.52, 2.35], [2.95, 7.63, 1.27], [10.22, 6.8, 9.74], [0.23, 9.75, 2.85], [8.18, 7.48, 6.26], [0.33, 7.9, 6.06], [6.93, 9.88, 4.77], [8.38, 11.27, 6.53], [9.26, 4.99, 6.94], [0.05, 2.4, 6.22], [6.71, 3.3, 8.05], [3.99, 0.62, 9.9], [1.04, 1.55, 10.55], [8.49, 5.0, 3.86], [4.59, 5.62, 10.4]], "Ta": [[4.08, 3.39, 2.97], [11.16, 8.33, 4.33], [4.52, 5.06, 5.69], [8.31, 10.37, 9.72], [5.07, 1.62, 11.21], [6.75, 5.81, 3.7], [7.19, 1.66, 7.37], [0.14, 6.58, 11.18], [1.73, 10.79, 7.16], [4.59, 1.36, 5.96], [10.77, 3.95, 7.26], [9.87, 5.13, 2.54], [3.73, 7.27, 10.83], [2.52, 0.11, 3.8], [7.79, 9.26, 6.48], [5.66, 4.71, 9.11], [10.62, 0.21, 2.68], [10.08, 0.96, 6.18], [7.17, 3.7, 0.9], [7.85, 9.32, 3.29]], "W": [[5.97, 9.37, 0.34], [2.29, 0.32, 10.79]]}}, "density": {"method": "The volume that VASP's r²SCAN+rVV10 gave after the learned potential's quench.", "known_error": "It was 4% from the measured density (root mean square) in 45 oxide glasses and dense films.", "g_per_cm3": 7.37}, "thermal_conductivity": {"method": "Calculated by the harmonic theory of Allen and Feldman, in r²SCAN+rVV10 without spin, by our plane-wave PAW DFT code. That relaxed the cell's atoms again at its volume, to 0.003 eV/Å, and found its force constants by perturbation theory, at 500 eV and Γ. They were interpolated to 4×4×4 wavevectors, with the long-ranged forces of the Born charges. A mode's diffusivity sums its couplings to the others by the heat flux, and we gave that sum's delta function a Gaussian's standard deviation of 1.1 meV, which is four spacings of the lower half of the modes. The modes have Bose–Einstein statistics, and the structure is frozen at every temperature. Anharmonicity, the long free paths of sound waves, any electrons' heat and a film's interfaces are left out.", "known_error": "It usually reads low, and it failed its check on films. For about 55 bulk oxide glasses at room temperature, it gave a median 0.8 of the measured value, and 0.65 to 1.1 for eight in ten. About a quarter of those were measured as diffusivities, which we multiplied by our own heat capacities. For 19 oxide and nitride films the median was 0.8 too, but that range was 0.5 to 1.6, and it predicted the changes between one laboratory's films no better than assuming none. In–Zn and In–Ga–Zn oxides read 0.45 to 0.75, and no oxide of Hf or Zr could be checked. Other temperatures are nearly unchecked, and the cold values can be much lower still, as Si₃N₄'s was at 100 K.", "cautions": ["Some of these results are doubtful; see the notes after them."], "at_300_k_w_per_m_k": 0.597, "along_x_y_and_z_at_300_k_w_per_m_k": [0.587, 0.587, 0.618], "by_temperature_w_per_m_k": {"100 K": 0.32, "150 K": 0.422, "200 K": 0.498, "250 K": 0.555, "300 K": 0.597, "400 K": 0.653, "500 K": 0.687, "600 K": 0.707}, "notes_on_the_results": {"cautions": ["In this cell, some interpolated modes away from Γ are imaginary, and are left out."]}}, "dielectric_response": {"method": "Perturbation theory in r²SCAN+rVV10 by our DFT code, on a shifted 2×2×2 mesh, with the ions' part from the harmonic modes at Γ. One soft mode can dominate that part in a cell.", "known_error": "These weren't themselves checked against measurements. In 356 oxide cells both constants were a median 2% above those of a method in VASP, whose static constant erred by about 25% against measured oxides. That one was 1.6 to 1.8 times too high for five of nine films with much La or Zr, and only 0.4 to 0.6 of the four highest measured constants, those of Nb₂O₅, SrTa₂O₆, LaLuO₃ and a bismuth borate.", "electronic_dielectric_constant": 4.25, "static_dielectric_constant": 18.1, "mean_born_charges_e": {"Al": 3.54, "Bi": 4.52, "O": -2.41, "Ta": 5.87, "W": 6.14}}, "run_times": ["r²SCAN+rVV10 relaxation, perturbation theory with a field and Allen–Feldman sums in our DFT code (98 atoms): 607 s on 16 vCPUs (AMD EPYC)."]}